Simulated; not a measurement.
{"formula": "C9H12N4O", "space_group": "P2_1", "property": "relaxed structure and formation energy", "method": {"name": "r²SCAN+rVV10", "program": "dft", "known_error": "On molecular and organic crystals with hydrogen in our tests, none with a Hubbard U, it put 14 formation energies 0.1 eV per atom below their measured enthalpies, and made volumes 5% too small, on average. Its competing phases and elements may have used any of our builds. Put on one zero, their energies agreed within 0.13 meV per atom in nine of ten, but about one magnetic run in fifty ended in another state."}, "notes": ["The hull is built from a list of measured and predicted phases of these elements, in the same method. Most of those were relaxed by a learned potential and then loosely by DFT, which in a few left the potential's cell as it was.", "The formation energy leaves out zero-point energy, which matters with so much hydrogen, and in our tests those of compounds rich in N–H bonds lay 0.06 to 0.19 eV per atom below their measured enthalpies.", "The cohesive energy is relative to free atoms, and not to free molecules.", "An organic compound can lie far above the hull and still keep, since its bonds change only over high barriers.", "The groups are judged by their atoms' distances, and leave out bonds to metals.", "A label such as C1 counts that element's sites, in the structure's order.", "The formation energy is relative to graphite, H₂ molecules, O₂ molecules and N₂ molecules.", "Our list of phases has no other structure of this formula, so none was compared.", "In a crystal of molecules, the gap in r²SCAN+rVV10 was typically 35 to 45% narrower than by G₀W₀ in our tests."], "values": {"formation_energy_eV_per_atom": -0.146, "energy_above_hull_meV_per_atom": 177, "cohesive_energy_eV_per_atom": 4.74, "band_gap_eV": 3.72, "gap_is_direct": true, "least_direct_gap_eV": 3.72, "density_g_per_cm3": 1.4, "volume_Å3_per_atom": 8.76, "magnetic_order": "none", "covalent_groups_of_non_metals_per_formula_unit": {"C9H10N4": 1, "H2O": 1}, "dimensions_of_bonding": 0, "is_polar": true, "nearest_neighbours_Å": {"H–O": 0.98, "H–N": 1.02, "C–H": 1.08, "C–N": 1.32, "C–C": 1.39}, "neighbours": {"C1 and C2": "1 H at 1.08 Å and 2 N at 1.32 to 1.36 Å (N–C–N 110 to 115°)", "C3": "2 H at 1.09 Å (108° apart), 1 N at 1.47 Å and 1 C at 1.50 Å (N–C–C 112°)", "C4, C6, C8 and C9": "1 H at 1.08 to 1.09 Å and 2 C at 1.39 to 1.40 Å (C–C–C 119 to 122°)", "C5": "3 C (1 at 1.39, 1 at 1.41 and 1 at 1.50 Å)", "C7": "1 N at 1.39 Å and 2 C at 1.40 and 1.41 Å", "H1, H2, H3, H4, H5, H9, H10 and H11": "1 C at 1.08 to 1.09 Å", "H6 and H7": "1 O at 0.98 to 0.99 Å, facing 1 N at 1.82 to 1.89 Å (O–H···N 155 to 170°)", "H8 and H12": "1 N at 1.02 Å, facing 1 O at 2.02 to 2.07 Å (N–H···O 149 to 170°)", "O": "2 H at 0.98 and 0.99 Å (108° apart)", "N1": "1 C at 1.32 Å and 1 N at 1.35 Å (C–N–N 103°)", "N2": "2 C at 1.34 and 1.47 Å and 1 N at 1.35 Å", "N3": "2 C at 1.33 and 1.36 Å (103° apart)", "N4": "2 H at 1.02 Å (111° apart) and 1 C at 1.39 Å"}, "lowest_mixture_of_other_formulas": [{"formula": "NH3", "space_group": "P2_13", "share_of_atoms": 0.462, "formation_energy_eV_per_atom": -0.365, "structure_is_from": "the Materials Project"}, {"formula": "C", "share_of_atoms": 0.327}, {"formula": "NH4CH2O2N", "space_group": "Ibam", "share_of_atoms": 0.211, "formation_energy_eV_per_atom": -0.731, "structure_is_from": "the Materials Project"}], "energy_above_that_mixture_meV_per_atom": 177}, "structure": {"cell": {"a": 9.231, "b": 4.753, "c": 10.771, "beta": 105.42}, "sites": [["C", "2a", 0.005, 0, 0.3237], ["C", "2a", 0.1286, 0.8539, 0.7454], ["C", "2a", 0.1543, 0.9983, 0.1577], ["C", "2a", 0.2701, 0.3653, 0.0471], ["C", "2a", 0.2744, 0.2108, 0.158], ["C", "2a", 0.3755, 0.573, 0.0457], ["C", "2a", 0.3898, 0.2623, 0.2704], ["C", "2a", 0.4876, 0.627, 0.158], ["C", "2a", 0.4955, 0.473, 0.2688], ["H", "2a", 0.0596, 0.8186, 0.3763], ["H", "2a", 0.0942, 0.9441, 0.059], ["H", "2a", 0.1807, 0.3204, 0.961], ["H", "2a", 0.2125, 1.0164, 0.7561], ["H", "2a", 0.1983, 0.8034, 0.2075], ["H", "2a", 0.2166, 0.5956, 0.5386], ["H", "2a", 0.2946, 0.4055, 0.4526], ["H", "2a", 0.3451, 0.9337, 0.3807], ["H", "2a", 0.3699, 0.6949, 0.9596], ["H", "2a", 0.4169, 0.0147, 0.6435], ["H", "2a", 0.4315, 0.2931, 0.841], ["H", "2a", 0.5042, 0.1135, 0.4431], ["O", "2a", 0.2728, 0.5996, 0.4725], ["N", "2a", 0.0401, 0.835, 0.8233], ["N", "2a", 0.0444, 0.1059, 0.2223], ["N", "2a", 0.1056, 0.6524, 0.6529], ["N", "2a", 0.3968, 0.1236, 0.3858]], "relaxed_in": "r²SCAN+rVV10", "before_relaxation": {"source": "a measured one from the Crystallography Open Database", "space_group": "P2_1", "cell": {"a": 9.396, "b": 4.827, "c": 10.97, "beta": 105}, "sites": [["C", "2a", 0.0058, 0, 0.3222], ["C", "2a", 0.1263, 0.8421, 0.7477], ["C", "2a", 0.1547, 0.9943, 0.159], ["C", "2a", 0.2695, 0.3561, 0.0503], ["C", "2a", 0.2731, 0.2048, 0.1592], ["C", "2a", 0.3732, 0.5568, 0.0471], ["C", "2a", 0.3858, 0.2568, 0.2679], ["C", "2a", 0.4838, 0.6092, 0.1558], ["C", "2a", 0.4901, 0.462, 0.2644], ["H", "2a", 0.0506, 0.8454, 0.3708], ["H", "2a", 0.1047, 0.9443, 0.0708], ["H", "2a", 0.1934, 0.3201, 0.976], ["H", "2a", 0.199, 0.9826, 0.7561], ["H", "2a", 0.2006, 0.8244, 0.2026], ["H", "2a", 0.224, 0.5904, 0.531], ["H", "2a", 0.303, 0.4404, 0.461], ["H", "2a", 0.35, 0.9574, 0.378], ["H", "2a", 0.3688, 0.6574, 0.9718], ["H", "2a", 0.4336, 0.0001, 0.6618], ["H", "2a", 0.4445, 0.2475, 0.8448], ["H", "2a", 0.484, 0.1064, 0.434], ["O", "2a", 0.2723, 0.5998, 0.4755], ["N", "2a", 0.0403, 0.8233, 0.8247], ["N", "2a", 0.0444, 0.0994, 0.2222], ["N", "2a", 0.1043, 0.6476, 0.6555], ["N", "2a", 0.3931, 0.1229, 0.3833]]}}, "measured": ["Measured at 120 K: a = 9.396 Å, b = 4.827 Å, c = 10.970 Å and β = 105.00° (Crystal Structure Report Archive 363, 2007; COD 1519834). The relaxed volume is 5.2% smaller. In the measured cell, the relaxed fractional coordinates put every atom but H within 0.07 Å of its measured place, and every H within 0.23 Å. A measured place of H is often rough, above all where it was found with X-rays, which hardly see H and put it too near the atom that it is bonded to."], "notes_on_the_results": {"notes": ["DFT reaches this structure both by itself and after a learned potential has taken the relaxation's first steps. No distortion of lower symmetry was looked for, except any that an order of spins or orbitals brings, so the crystal may be unstable against one.", "Its volume ends 5% smaller than in the measured structure from which it began. The calculation leaves out thermal and zero-point expansion.", "The strongest bonds, judged by their lengths, form separate C₉H₁₀N₄ and H₂O groups, and the shortest contact between those is H–N at 1.82 Å. Between atoms other than H it is O–N at 2.80 Å.", "No moments survive from a start with parallel spins.", "The band gap is direct, at a point near k = (0.52, 0.47, −0.11). The conduction bands are as low at a point near k = (0.54, 0.43, −0.28), to within 0.01 eV. Here k is in the reciprocal axes of the conventional cell."]}, "run_times": {"relaxation_and_ground_state": ["The learned potential PET-MAD, first guess at the structure, which DFT may not use (52 atoms): 41 s on 4 vCPUs (AMD EPYC).", "r²SCAN+rVV10 single point, 2 runs (52 atoms, 24 k-points, spin-polarised): 9 to 16 s each on 16 vCPUs (AMD EPYC).", "r²SCAN+rVV10 relaxation, 3 runs (52 atoms): from 18 s (90 k-points, 2 steps) to 1.7 min (24 k-points, 15 steps) on 16 vCPUs, summing to 2.4 min.", "r²SCAN+rVV10 single point with band energies, 4 runs (52 atoms, 24 k-points): from 10 s (bands at 34 k-points) to 25 s (bands at 74 k-points) on 16 vCPUs (AMD EPYC), summing to 67 s.", "Together these used 65 vCPU-minutes."]}}